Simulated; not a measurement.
{"formula": "CsErMnBr6", "space_group": "P312", "property": "relaxed structure and formation energy", "method": {"name": "r²SCAN+U+rVV10 (U = 1.7 eV on Mn)", "program": "our DFT code", "known_error": "On oxides and halides with a U in our tests, it missed measured formation enthalpies by 0.03 eV per atom and volumes by 2% on average. Its competing phases and elements may have used any of our builds. Put on one zero, their energies agreed within 0.13 meV per atom in nine of ten, but about one magnetic run in fifty ended in another state."}, "notes": ["A learned potential took the relaxation's first steps, and DFT finished it. No distortion of lower symmetry was looked for, except any that an order of spins or orbitals brings, so the crystal may be unstable against one.", "The hull is built from a list of measured and predicted phases of these elements, in the same method. Most of those were relaxed by a learned potential and then loosely by DFT, which in a few left the potential's cell as it was.", "The energies of the metals with a U, and of O₂, F₂ and Cl₂, each have a shift that is fitted to measured formation enthalpies.", "Our list of phases has no other structure of this formula, so none was compared.", "Er is calculated as trivalent, with its 4f electrons held in the core, so their moment and levels are left out. Its PAW file is pslibrary's, regenerated with an added f projector that was set by agreement with VASP.", "Holding 4f in the core leaves false steps in formation energy from one lanthanide to the next. The energy above the hull mostly cancels these steps. A frozen 4f shell overstates the lanthanides' contraction. In our r²SCAN tests against measured cells, insulators' volumes were typically 2% too large with Pr or Nd and 1 to 2% too small with Dy to Tm, against 0.5% too large with Y, La or Lu.", "In our tests on five chlorides and bromides, the gap in r²SCAN with a U was up to 1.5 eV too narrow.", "r²SCAN+U+rVV10 can choose the wrong magnetic order, or give one to a crystal that really has none."], "caution": "Some of these results are doubtful; see the notes after them.", "structure": {"cell": {"a": 7.011, "c": 8.083}, "sites": [["Cs", "1a", 0, 0, 0], ["Er", "1d", "1/3", "2/3", 0.5], ["Mn", "1f", "2/3", "1/3", 0.5], ["Br", "6l", 0.3707, 0.0071, 0.3048]], "relaxed_in": "r²SCAN+U+rVV10 (U = 1.7 eV on Mn)", "before_relaxation": {"source": "a calculated one from the Alexandria database", "space_group": "P312", "cell": {"a": 7.164, "c": 8.17}, "sites": [["Cs", "1a", 0, 0, 0], ["Er", "1d", "1/3", "2/3", 0.5], ["Mn", "1f", "2/3", "1/3", 0.5], ["Br", "6l", 0.3814, 0.0082, 0.3054]]}}, "values": {"formation_energy_eV_per_atom": -1.821, "energy_above_hull_meV_per_atom": 39, "band_gap_eV": 4.19, "gap_is_direct": false, "least_direct_gap_eV": 4.2, "density_g_per_cm3": 4.03, "volume_Å3_per_atom": 38.23, "magnetic_order_without_4f_moments": "ferromagnetic", "kind_of_order_is_decided_in_this_method": false, "net_moment_without_4f_moments_μB_per_formula_unit": 5.0, "dimensions_of_bonding": 3, "is_polar": false, "nearest_neighbours_Å": {"Mn–Br": 2.7, "Er–Br": 2.76, "Cs–Br": 3.56}, "neighbours": {"Cs": "6 Br at 3.56 Å [CsBr₆ octahedron, angles 77 to 103°]", "Er": "6 Br at 2.76 Å [ErBr₆ octahedron, angles 83 to 96°]", "Mn": "6 Br at 2.70 Å [MnBr₆ octahedron, angles 86 to 96°]", "Br": "1 Mn at 2.70 Å, 1 Er at 2.76 Å and 1 Cs at 3.56 Å"}, "lowest_mixture_of_other_formulas": [{"formula": "Cs3Er2Br9", "space_group": "R-3c", "share_of_atoms": 0.389, "formation_energy_eV_per_atom": -2.173, "structure_is_from": "the Materials Project"}, {"formula": "MnBr2", "space_group": "P-3m1", "share_of_atoms": 0.333, "formation_energy_eV_per_atom": -1.259, "structure_is_from": "the Materials Project"}, {"formula": "CsEr2Br7", "space_group": "Pnma", "share_of_atoms": 0.278, "formation_energy_eV_per_atom": -2.145, "structure_is_by_analogy": true}], "energy_above_that_mixture_meV_per_atom": 39}, "notes_on_the_results": {"notes": ["Another state ties with parallel spins, which are shown by convention.", "Through its 6 Br, Er shares edges with 3 Mn. Through its 6 Br, Mn shares edges with 3 Er. That count leaves out Cs.", "The formation energy is relative to bcc Cs, hcp Er (taken without spin, though weak 5d moments would lower that metal by about 20 meV per atom in r²SCAN with 4f frozen), Mn's fitted energy and solid Br₂.", "The magnetic order is undecided, since the lowest states are too close to rank with confidence. The spins lie 7.0 Å or more apart and hardly couple, so they would be paramagnetic at all but the lowest temperatures.", "The gap depends on the order: in r²SCAN+U+rVV10 and on the same k-points, another state, with opposed spins and no net moment, has a gap that is 0.12 eV wider.", "Occupations of the d shells' natural orbitals, out of 1 for each spin, with U = 1.7 eV on Mn: Mn, majority 1.00 × 5 and minority 0.10 × 2, 0.02 × 3.", "The band gap is indirect, from a point near k = (0, 0, 0.14) to Γ. At their nearest, the two edges' k-points lie 0.11 Å⁻¹ apart. Both edges of the gap belong to the majority spin. The least direct gap within one spin lies at Γ. Here k is in the reciprocal axes of the conventional cell."]}, "run_times": {"relaxation_and_ground_state": ["The learned potential PET-OMat, first guess at the structure, which DFT may not use (9 atoms): 6 s on 4 vCPUs (Intel Xeon).", "Our DFT code, r²SCAN+U+rVV10 single point, 3 runs (9 atoms, spin-polarised): from 17 s (48 k-points, light settings) to 31 s (4×4×4 k-mesh, light settings) on 4 vCPUs (Intel Xeon), summing to 70 s.", "Our DFT code, r²SCAN+U+rVV10 single point, 3 runs (18 atoms, spin-polarised, light settings): from 14 s to 22 s (both of those: 32 k-points) on 16 vCPUs (Intel Xeon), summing to 52 s.", "Our DFT code, r²SCAN+U+rVV10 relaxation, 4 runs (spin-polarised): from 21 s (9 atoms, 150 k-points, 2 steps) to 61 s (18 atoms, 96 k-points, 2 steps) on 16 vCPUs (Intel Xeon), summing to 2.2 min.", "Our DFT code, r²SCAN+U+rVV10 single point with band energies, 2 runs (9 atoms, 192 k-points, spin-polarised): 22 s (bands at 9 k-points) and 42 s (bands at 39 k-points) on 16 vCPUs (Intel Xeon).", "Together these used 71 vCPU-minutes."]}}